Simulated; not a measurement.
{"formula": "Hf2O(PO4)2", "space_group": "Cmce", "property": "pair of antisites", "of": {"defect": "O and P on each other's sites", "ends_as": "another defect, in which an exchanged atom lies far from the site that it was given", "charge": 0}, "method": {"name": "r²SCAN supercell, relaxed in a fixed cell", "program": "dft", "known_error": "It wasn't checked against measurement; in our tests larger cells changed it by up to 0.52 eV, and may change it by more where the two atoms aren't neighbours or leave their sites."}, "notes": ["Two nearby atoms of unlike elements, from among O and P, were exchanged in a supercell of 104 atoms that repeats every 10.9 Å, and all atoms were relaxed in the fixed cell.", "Only the neutral defect was calculated, though in a crystal with a gap a charged one may cost less.", "An element's sites are numbered in the order in which the structure lists them.", "The values leave out spin–orbit coupling.", "The remaining notes are on the crystal's structure and ground state.", "The gap in r²SCAN is typically 20 to 30% too narrow, by our tests."], "caution": "Some of these results are doubtful; see the notes after them.", "values": {"energy_to_exchange_two_nearby_atoms_eV": 12.39}, "structure": {"cell": {"a": 6.61, "b": 8.661, "c": 11.864}, "sites": [["Hf", "8f", 0, 0.2059, 0.0621], ["P", "8f", 0, 0.1066, 0.3527], ["O", "4a", 0, 0, 0], ["O", "8f", 0, 0.0639, 0.6229], ["O", "8f", 0, 0.1383, 0.228], ["O", "16g", 0.1761, 0.1913, 0.415]], "relaxed_in": "r²SCAN", "starting_structure": "a calculated one from the Materials Cloud three-dimensional crystals database, as copied in the data set Massive Atomic Diversity"}, "ground_state": {"method": "r²SCAN", "program": "dft", "energy_above_hull_meV_per_atom": 5, "magnetic_order": "none"}, "notes_on_the_results": {"notes": ["Those differ slightly, which adds to the error of any difference between the runs, and can by itself fail a check.", "The cheapest pair that stays exchanged is O1–P (3.85 Å), whose exchange takes 12.39 eV.", "The exchanged P ends 1.7 Å and the exchanged O ends 1.6 Å from the site that it was given, so the energy is that of what the swap turns into, and not of a plain pair of antisites. The distances that shorten by 0.4 Å or more, to under 3.6 Å, are 1 Hf–O from 3.55 to 1.95 Å, 1 O–P from 3.65 to 1.51 Å, 1 O–P from 2.89 to 1.54 Å, 1 O–P from 3.65 to 1.72 Å, 2 Hf–P from 4.24 to 3.22 Å, 1 P–P from 3.85 to 2.74 Å and 23 more, which may include new bonds. In all, 6 O and 1 P move by 0.7 to 1.7 Å.", "The crystal's gap in r²SCAN is 5.55 eV, and the swap leaves 2.0 electrons in it, about 0.3 eV above the valence band, and 2.0 electrons in it, about 1.9 eV above the valence band, and 2.0 electrons in it, about 3.0 eV above the valence band, and 2.0 empty states in it, about 4.5 eV above the valence band, and 2.0 empty states in it, about 4.8 eV above the valence band. Further empty levels lie down to about 0.3 eV under the conduction band, and further filled levels lie up to about 0.2 eV above the valence band.", "A learned potential (PET-OMat) gave DFT its first guesses. It also pushed the atoms around this pair to look for other minima, and the lowest that it reached in that way led DFT to a higher form. Also relaxed: O1–P (3.85 Å) from a pushed guess, 2.12 eV higher; O4–P (4.25 Å), 2.61 eV higher. O2–P (1.50 Å), O3–P (1.51 Å), O4–P (1.56 Å), O4–P (3.90 Å) and O3–P (3.45 Å) don't count, since on relaxing one of the two atoms goes back to its own site. But the exchange of O2–P (1.50 Å) then leaves another defect, with an atom of O 0.8 Å from the nearest O site. That takes only about 6.6 eV, on the relaxation's k-points and with no further check, so the crystal may disorder more easily than its swap suggests. Further pairs were relaxed only with that potential, which puts O1–P (4.29 Å), O1–P (3.83 Å), O4–P (3.95 Å) and O2–P (3.23 Å) higher, though it can misrank them. The relaxation kept any symmetry that the pair has, which may be all that stops its atoms from going back.", "The remaining notes are on the crystal's structure and ground state.", "The crystal lies 5 meV per atom above another structure of this formula, one from the Materials Project in space group C2/m."]}, "run_times": {"this_property": ["The learned potential PET-OMat, relaxations of a supercell with an antisite pair, 2 runs (104 atoms): 4.8 min (5 defect positions) and 6.6 min (6 defect positions) on 16 vCPUs (AMD EPYC).", "r²SCAN relaxation in a fixed cell, 11 runs (104 atoms, 8 k-points): from 66 s (7 steps) to 4.7 min (spin-polarised, 11 steps) on 16 vCPUs (AMD EPYC), summing to 29 min.", "r²SCAN single point, 18 runs (104 atoms): from 44 s to 98 s (both of those: 8 k-points, spin-polarised) on 16 vCPUs (AMD EPYC), summing to 22 min.", "r²SCAN single point, 2 runs (26 atoms): 16 s (32 k-points) and 23 s (64 k-points) on 4 vCPUs (AMD EPYC).", "r²SCAN single point (104 atoms, 8 k-points, spin-polarised): 5.3 min on 16 vCPUs (AMD EPYC).", "Together these used 18 vCPU-hours.", "Its runs, timed or not, include those on the perfect crystal."]}}